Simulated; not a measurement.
{"film": "amorphous In–Ga–Zn oxide (In:Ga:Zn = 2:1:2)", "defect": "none", "method": "Plane-wave PAW DFT in VASP 6.6.1, with the potentials In_d, Ga_d_GW, Zn, O and H, at 450 eV, in a periodic amorphous cell of about 72 metal atoms, made self-consistent at the one k-point (¼, ¼, ¼). Each run begins with a rough one in PBEsol, which in a charged cell gives a BRMIX warning, as it starts from neutral atoms. Every run is a single point at a structure that r²SCAN relaxed in our DFT code, in a cell that a learned potential had quenched. r²SCAN and LAK are meta-GGAs, and HSE06 is a screened hybrid. A quadrupole coupling, as NMR sees it, is C_Q = eQV_zz/h, where V_zz is the largest principal value in size of the electric field gradient at the nucleus, with the atoms at rest and no spin. η is that tensor's asymmetry, from 0 to 1, and near 1 the sign of C_Q means little. Q is 2.85783 for ²H, −25.58 for ¹⁷O, 772 for ¹¹⁵In, 107 for ⁷¹Ga and 122 for ⁶⁷Zn, in mb (Pyykkö, Mol. Phys. 116, 1328, 2018), the last good to 8%. The cores are frozen, so their polarisation is left out. Semicore r²SCAN frees the s and p shells under the metals' d shells, with their _sv_GW potentials at 520 eV. In, Ga and Zn count as bonded to O within 2.65, 2.35 and 2.5 Å, and to H within 2.45, 2.2 and 2.25, and H to O within 1.3.", "film's_making": "The film is modelled by 7 cubic, periodic and stoichiometric cells of 161 atoms, with no surface and no hydrogen of their own. A learned potential cooled each from a melt, at 10 K/ps from 1,900 to 700 K, at no pressure. 1 more of this film's cells was dropped for beginning to crystallise. r²SCAN relaxed the cells to zero pressure, though a cube keeps a shear stress of about 1 GPa, and aged them: it put a vacancy (neutral, and +2) or a proton at each O, or a hydride beside each metal atom, relaxed, undid that and relaxed again, and kept any form that was over 0.04 eV lower with no O–O or metal–metal bond. A wider search can still find lower ones. A sputtered or ALD film isn't made so, and its structure may differ.", "known_errors": "Against PySCF's r²SCAN with all electrons in 11 small molecules, the gradients at In, Ga and Zn were on average 10 to 12% too small with the usual potentials, and 2 to 4% with semicore ones, which free the next s and p shells. With either they were about 4% too small at O, and 3% too large at H. In four cells of amorphous InGaZnO₄, semicore potentials raised In's by 10%, Ga's by 9% and Zn's by 4%. No value here is corrected for that. In five defects' cells with the usual potentials, a cutoff of 600 eV or four k-points moved an element's in r²SCAN by under 1% on average. No larger cell was tried, and no second code has repeated a film.", "lab_check": "Against seven measured couplings of Zn, Ga and O in crystalline oxides and hydroxides, r²SCAN's median miss was 20%, which misses our bar of 15%, LAK's 20% and HSE06's 18%. r²SCAN's were 20 to 26% too small at three Ga, 43% at the one Zn, and up to 17% too large at three O. With semicore potentials, which we tried afterwards, its median miss was 18%. We found none at In or H, or in a film.", "series": "Quadrupole couplings: perfect cells of amorphous In–Ga–Zn oxide (In:Ga:Zn = 2:1:2)", "cell": {"name": "cell 1", "atoms": "In28 Ga14 Zn28 O91", "side_Å": 12.74, "film's_density_g/cm³": 6.03}, "¹¹⁵In": {"columns": "the atom (and its neighbours), its shortest and longest bonds in Å, C_Q in MHz in r²SCAN, LAK, HSE06 and semicore r²SCAN, and η in r²SCAN", "rows": ["0 (5 O) 2.09 2.27 297 294 313 330 0.28", "1 (6 O) 2.05 2.31 176 175 186 182 0.63", "2 (5 O) 2.08 2.15 277 272 293 296 0.05", "3 (5 O) 2.10 2.25 191 189 202 213 0.64", "4 (5 O) 2.12 2.17 180 177 189 203 0.71", "5 (6 O) 2.07 2.56 -226 -224 -240 -250 0.67", "6 (5 O) 2.03 2.19 144 141 153 161 0.85", "7 (5 O) 2.07 2.32 249 246 266 268 0.65", "8 (5 O) 2.07 2.27 207 205 219 234 0.73", "9 (5 O) 2.05 2.31 -118 -118 -127 -123 0.53", "10 (6 O) 2.08 2.40 238 235 251 260 0.21", "11 (6 O) 2.17 2.38 180 178 189 188 0.70", "12 (5 O) 2.03 2.25 -238 -239 -251 -254 0.57", "13 (6 O) 2.07 2.44 -235 -232 -247 -247 0.48", "14 (5 O) 2.05 2.26 -259 -256 -272 -268 0.72", "15 (5 O) 2.08 2.22 352 348 371 390 0.59", "16 (6 O) 2.08 2.45 199 199 210 210 0.84", "17 (7 O) 2.13 2.40 -197 -196 -208 -208 0.55", "18 (5 O) 2.09 2.16 -159 -158 -170 -181 0.99", "19 (5 O) 2.05 2.29 -164 -164 -175 -176 0.59", "20 (5 O) 2.10 2.32 193 192 203 215 0.63", "21 (4 O) 2.00 2.11 -253 -250 -268 -272 0.83", "22 (5 O) 2.09 2.22 183 180 196 217 0.82", "23 (4 O) 2.00 2.11 -190 -187 -204 -204 0.79", "24 (6 O) 2.09 2.31 170 168 180 181 0.33", "25 (6 O) 2.13 2.46 120 121 124 128 0.88", "26 (6 O) 2.06 2.38 -278 -277 -295 -297 0.82", "27 (5 O) 2.11 2.33 160 160 171 168 0.46"], "mean_size_of_C_Q_MHz": {"all": {"r²SCAN": 208, "LAK": 206, "HSE06": 220, "semicore r²SCAN": 226}, "the 16 with 5 O": {"r²SCAN": 211, "LAK": 209, "HSE06": 223, "semicore r²SCAN": 231}, "the 9 with 6 O": {"r²SCAN": 202, "LAK": 201, "HSE06": 214, "semicore r²SCAN": 216}}}, "⁷¹Ga": {"columns": "the atom (and its neighbours), its shortest and longest bonds in Å, C_Q in MHz in r²SCAN, LAK, HSE06 and semicore r²SCAN, and η in r²SCAN", "rows": ["28 (5 O) 1.88 2.04 13.6 13.6 14.0 15.0 0.42", "29 (4 O) 1.81 1.91 -14.4 -14.3 -14.8 -15.5 0.72", "30 (5 O) 1.91 1.99 10.2 10.2 10.5 11.3 0.54", "31 (4 O) 1.81 1.89 12.5 12.4 12.9 13.5 0.56", "32 (5 O) 1.86 2.09 26.5 26.6 27.1 28.4 0.19", "33 (5 O) 1.91 2.09 -15.6 -15.9 -16.2 -17.0 0.34", "34 (4 O) 1.82 1.87 11.1 11.1 11.5 11.9 0.65", "35 (4 O) 1.82 1.88 -17.3 -17.4 -18.2 -18.4 0.39", "36 (4 O) 1.82 1.88 -11.6 -11.6 -12.1 -12.5 0.27", "37 (4 O) 1.80 1.86 17.5 17.7 18.2 18.9 0.64", "38 (5 O) 1.84 2.12 18.2 18.4 18.9 19.4 0.79", "39 (4 O) 1.83 1.91 -14.6 -14.6 -15.3 -16.0 0.92", "40 (4 O) 1.82 1.92 16.7 16.9 17.3 18.5 0.68", "41 (4 O) 1.82 1.90 17.8 17.8 18.4 19.2 0.68"], "mean_size_of_C_Q_MHz": {"all": {"r²SCAN": 15.6, "LAK": 15.6, "HSE06": 16.1, "semicore r²SCAN": 16.8}, "the 9 with 4 O": {"r²SCAN": 14.8, "LAK": 14.9, "HSE06": 15.4, "semicore r²SCAN": 16.0}, "the 5 with 5 O": {"r²SCAN": 16.8, "LAK": 16.9, "HSE06": 17.3, "semicore r²SCAN": 18.2}}}, "⁶⁷Zn": {"columns": "the atom (and its neighbours), its shortest and longest bonds in Å, C_Q in MHz in r²SCAN, LAK, HSE06 and semicore r²SCAN, and η in r²SCAN", "rows": ["42 (4 O) 1.88 2.17 -27.1 -27.4 -28.2 -28.0 0.65", "43 (4 O) 1.94 2.08 28.5 28.9 29.0 29.6 0.86", "44 (4 O) 1.95 1.99 -10.2 -10.4 -10.6 -10.9 0.80", "45 (3 O) 1.86 1.89 56.0 56.9 56.6 57.9 0.14", "46 (4 O) 1.89 2.01 25.3 25.5 25.4 27.9 0.83", "47 (4 O) 1.92 2.03 -19.7 -19.9 -20.7 -20.3 0.79", "48 (4 O) 1.92 2.05 19.4 20.0 19.9 20.2 0.55", "49 (4 O) 1.92 2.02 21.9 22.3 22.1 23.5 0.15", "50 (5 O) 1.87 2.28 -24.3 -24.7 -25.3 -24.4 0.58", "51 (4 O) 1.89 2.13 28.3 28.7 28.8 28.2 0.31", "52 (4 O) 1.91 2.07 21.0 21.4 21.3 21.3 0.46", "53 (5 O) 1.99 2.18 -10.1 -10.2 -10.4 -9.9 0.74", "54 (4 O) 1.92 2.07 -22.7 -23.0 -23.7 -23.2 0.36", "55 (4 O) 1.92 1.99 16.1 16.3 16.2 17.0 0.25", "56 (4 O) 1.90 2.23 34.7 35.3 35.3 36.1 0.43", "57 (5 O) 1.97 2.20 22.9 23.4 -23.3 23.1 0.98", "58 (5 O) 1.96 2.29 -25.5 -26.0 -26.3 -25.3 0.57", "59 (4 O) 1.94 2.09 23.0 23.5 23.4 24.4 0.46", "60 (4 O) 1.93 2.05 -21.1 -21.5 -22.1 -20.9 0.43", "61 (4 O) 1.94 2.08 17.1 17.5 17.5 17.6 0.37", "62 (4 O) 1.97 2.00 16.1 16.2 16.3 17.1 0.64", "63 (4 O) 1.90 2.01 -21.7 -22.0 -22.9 -22.2 0.65", "64 (5 O) 1.94 2.47 43.7 44.6 43.7 44.7 0.16", "65 (4 O) 1.88 2.13 41.3 41.8 41.8 43.1 0.91", "66 (4 O) 1.91 2.00 -17.8 -18.2 -18.8 -18.4 0.49", "67 (4 O) 1.97 2.07 32.7 33.5 33.2 33.7 0.57", "68 (5 O) 2.01 2.27 -13.8 -14.1 -14.4 -13.9 0.35", "69 (4 O) 1.91 1.99 -10.0 -10.1 -10.5 -10.3 0.44"], "mean_size_of_C_Q_MHz": {"all": {"r²SCAN": 24.0, "LAK": 24.4, "HSE06": 24.6, "semicore r²SCAN": 24.8}, "the 21 with 4 O": {"r²SCAN": 22.6, "LAK": 23.0, "HSE06": 23.2, "semicore r²SCAN": 23.5}, "the 6 with 5 O": {"r²SCAN": 23.4, "LAK": 23.8, "HSE06": 23.9, "semicore r²SCAN": 23.6}}}, "¹⁷O": {"columns": "the atom (and its neighbours), its shortest and longest bonds in Å, C_Q in MHz in r²SCAN, LAK, HSE06 and semicore r²SCAN, and η in r²SCAN", "rows": ["70 (InZn2) 1.89 2.08 4.54 4.12 4.80 4.54 0.43", "71 (In3Zn) 1.99 2.25 1.90 1.84 1.92 1.86 0.61", "72 (InGaZn2) 1.85 2.38 2.63 2.49 2.76 2.64 0.23", "73 (InGaZn) 1.90 2.08 3.15 2.95 3.29 3.15 0.62", "74 (InGa2Zn) 1.85 2.19 2.61 2.48 2.73 2.62 0.89", "75 (In3) 2.09 2.23 5.18 4.82 5.45 5.18 0.74", "76 (In2Zn2) 1.94 2.26 -1.98 -1.89 -2.06 -1.98 0.94", "77 (In3) 2.07 2.20 4.26 3.86 4.56 4.27 0.77", "78 (In3Zn) 2.03 2.32 -1.84 -1.69 1.93 -1.83 0.97", "79 (In2Ga2) 1.92 2.44 2.63 2.55 2.69 2.63 0.47", "80 (In2Zn2) 1.94 2.31 -1.96 -1.80 -2.10 -1.95 0.80", "81 (InGaZn2) 1.94 2.22 -2.09 -2.03 -2.14 -2.08 0.80", "82 (In2Zn) 1.88 2.17 2.75 2.60 2.84 2.75 0.61", "83 (In2Zn) 2.06 2.12 -3.00 -2.73 -3.24 -2.99 0.39", "84 (InZn3) 1.97 2.15 -2.20 -2.18 -2.27 -2.19 0.93", "85 (GaZn3) 1.80 2.06 2.66 2.55 2.72 2.66 0.91", "86 (In2Zn2) 1.95 2.26 -1.60 -1.46 -1.74 -1.59 0.51", "87 (In2GaZn) 1.86 2.38 2.40 2.28 2.50 2.42 0.95", "88 (In2GaZn) 1.93 2.14 -1.79 -1.66 -1.95 -1.79 0.44", "89 (InZn3) 1.92 2.05 1.57 1.49 1.63 1.56 0.89", "90 (In2GaZn) 1.88 2.23 2.96 -2.76 3.15 2.95 0.99", "91 (In2Zn2) 1.94 2.45 -0.79 -0.74 0.90 -0.78 0.98", "92 (In3Zn) 1.96 2.36 3.23 3.03 3.34 3.20 0.34", "93 (In3Zn) 1.96 2.33 -2.15 -1.98 -2.27 -2.13 0.87", "94 (InGaZn2) 1.82 2.17 -1.81 -1.71 -1.91 -1.82 0.51", "95 (In3) 2.12 2.18 5.07 4.68 5.35 5.07 0.25", "96 (InGaZn) 1.84 2.17 3.56 3.36 3.66 3.57 0.42", "97 (In2Zn) 1.91 2.22 3.12 2.86 3.34 3.12 0.64", "98 (In2Zn2) 2.01 2.28 3.67 3.46 3.83 3.66 0.25", "99 (InGaZn) 1.82 2.12 4.61 4.28 4.82 4.61 0.86", "100 (InGaZn) 1.82 2.19 -3.54 -3.36 -3.67 -3.55 0.46", "101 (In2GaZn) 1.93 2.25 -1.35 -1.33 -1.33 -1.35 0.29", "102 (In2Zn2) 2.07 2.16 -1.65 -1.54 -1.79 -1.65 0.52", "103 (Ga2Zn) 1.86 1.97 -2.60 -2.43 -2.72 -2.61 0.59", "104 (In2Ga2) 1.95 2.31 1.82 -1.74 1.95 1.83 0.94", "105 (In2Zn) 1.86 2.09 4.25 3.84 4.54 4.25 0.55", "106 (In3Zn) 1.89 2.29 1.32 -1.28 -1.37 1.33 1.00", "107 (In2Zn2) 1.92 2.20 3.50 3.26 3.65 3.49 0.15", "108 (Ga2Zn) 1.82 1.92 5.41 5.09 5.59 5.42 0.28", "109 (InZn3) 1.91 2.22 1.76 1.61 1.88 1.76 0.69", "110 (In2GaZn) 1.89 2.18 -1.41 -1.30 -1.52 -1.42 0.32", "111 (GaZn3) 1.87 2.47 2.65 2.52 2.73 2.66 0.79", "112 (InGaZn) 1.88 2.09 4.30 4.09 4.45 4.30 0.59", "113 (InGaZn) 1.84 2.19 -4.02 -3.78 -4.25 -4.03 0.60", "114 (GaZn3) 1.81 2.07 2.64 2.60 2.69 2.64 0.83", "115 (InGaZn) 1.91 2.07 5.48 5.16 5.70 5.49 0.27", "116 (InGa2) 1.88 2.31 5.20 4.94 5.38 5.21 0.46", "117 (In2GaZn) 2.03 2.18 -2.93 -2.72 -3.12 -2.92 0.61", "118 (Ga2Zn) 1.81 2.01 -4.83 -4.51 -5.06 -4.86 0.59", "119 (In2Zn) 1.89 2.12 5.67 5.22 5.95 5.67 0.79", "120 (In2Zn) 1.90 2.08 5.77 5.44 5.96 5.76 0.14", "121 (In2GaZn) 1.99 2.29 1.66 1.63 1.68 1.66 0.54", "122 (InZn3) 1.99 2.20 -1.45 -1.38 -1.56 -1.45 0.42", "123 (In4) 2.08 2.46 -3.32 -3.02 -3.53 -3.30 0.88", "124 (In3Zn) 1.98 2.27 1.28 1.21 1.28 1.27 0.08", "125 (InZn3) 1.92 2.07 -1.50 -1.38 -1.64 -1.51 0.91", "126 (In2Ga2) 1.88 2.56 4.16 3.87 4.38 4.17 0.31", "127 (In3Zn) 2.05 2.32 -2.91 -2.69 -3.10 -2.91 0.30", "128 (In2Zn2) 1.90 2.29 2.06 1.93 2.20 2.05 0.81", "129 (Ga2Zn) 1.81 1.95 5.17 4.88 5.33 5.18 0.29", "130 (InGaZn2) 1.90 2.11 1.41 1.33 1.51 1.41 0.53", "131 (InZn3) 1.91 2.14 1.66 1.51 1.73 1.66 0.39", "132 (In2Ga) 1.86 2.05 5.33 4.94 5.60 5.32 0.43", "133 (InGaZn) 1.82 2.06 5.03 4.61 5.30 5.03 0.91", "134 (In2Zn2) 1.94 2.26 2.03 1.89 -2.18 2.03 0.89", "135 (InGaZn2) 1.90 2.18 -2.73 -2.61 -2.88 -2.74 0.30", "136 (In3) 2.11 2.15 4.27 3.93 4.53 4.27 0.57", "137 (In3Ga) 2.09 2.27 3.88 3.64 4.09 3.89 0.28", "138 (Ga2Zn) 1.82 1.99 4.38 3.95 4.62 4.39 0.43", "139 (In2Zn2) 1.96 2.25 -2.80 -2.53 -3.02 -2.79 0.47", "140 (In2Zn) 1.87 2.11 4.66 4.32 4.90 4.65 0.38", "141 (InGaZn) 1.83 2.11 5.04 4.64 5.23 5.04 0.49", "142 (Ga2Zn2) 1.91 2.09 -2.87 -2.80 -2.98 -2.88 0.37", "143 (InGa2) 1.86 2.15 3.91 3.72 4.05 3.92 0.20", "144 (In3Zn) 2.05 2.28 2.04 1.87 2.20 2.05 0.38", "145 (In2Zn) 2.00 2.10 -3.12 -2.90 -3.37 -3.13 0.36", "146 (In2Zn) 1.88 2.15 5.72 5.18 6.02 5.72 0.48", "147 (In2GaZn) 1.82 2.40 3.36 3.17 3.49 3.35 0.53", "148 (Ga2Zn) 1.88 1.99 4.53 4.20 4.72 4.53 0.19", "149 (GaZn3) 1.90 2.08 -2.51 -2.37 -2.63 -2.52 0.87", "150 (In2Zn2) 1.97 2.19 -2.09 -1.97 -2.26 -2.09 0.10", "151 (In2Ga) 1.88 2.15 4.06 3.76 4.27 4.06 0.66", "152 (In4) 2.12 2.25 1.22 1.12 1.30 1.21 0.81", "153 (InGaZn) 1.82 2.10 4.00 3.71 4.19 3.99 0.63", "154 (Ga2Zn) 1.86 1.99 3.97 3.72 4.12 3.97 0.91", "155 (In2Zn2) 1.96 2.17 1.90 1.78 1.99 1.90 0.80", "156 (InGaZn) 1.83 2.08 5.40 4.94 5.67 5.40 0.61", "157 (In3Ga) 1.92 2.45 3.15 3.03 3.24 3.13 0.40", "158 (In2Zn2) 1.99 2.18 -2.20 -1.99 -2.44 -2.21 0.52", "159 (InGaZn2) 1.84 2.27 -3.96 -3.77 -4.11 -3.97 0.62", "160 (In2Zn) 1.96 2.05 -4.04 -3.66 -4.32 -4.03 0.87"], "mean_size_of_C_Q_MHz": {"all": {"r²SCAN": 3.15, "LAK": 2.94, "HSE06": 3.31, "semicore r²SCAN": 3.15}, "the 37 with 3 metals": {"r²SCAN": 4.4, "LAK": 4.09, "HSE06": 4.62, "semicore r²SCAN": 4.41}, "the 54 with 4 metals": {"r²SCAN": 2.29, "LAK": 2.16, "HSE06": 2.41, "semicore r²SCAN": 2.29}}}, "run_times": ["r²SCAN ground state, with core levels and field gradients, in VASP (161 atoms): 555 s on 16 vCPUs (Intel Xeon).", "LAK ground state, with core levels and field gradients, in VASP (161 atoms): 770 s on 16 vCPUs (AMD EPYC).", "HSE06 ground state, with core levels and field gradients, in VASP (161 atoms): 2,908 s on 16 vCPUs (AMD EPYC).", "semicore r²SCAN ground state, with core levels and field gradients, in VASP (161 atoms): 2,932 s on 16 vCPUs (AMD EPYC)."]}